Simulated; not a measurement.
{"formula": "BiGaO3", "space_group": "P4mm", "property": "large polarons", "method": {"name": "r²SCAN, by Fröhlich's model and Feynman's solution of it, from the band masses, the Born charges and the vibrations at Γ", "program": "dft", "known_error": "In our tests on six simple semiconductors and halides, the electrons' coupling lay within 20% of the value that follows from measurements in five (listed by Devreese, arXiv:cond-mat/0004497) and was half of it in CuCl (whose measured phonon we took from memory), and holes, edges of d or f bands and compounds of Pb, Bi or Po weren't tested."}, "notes": ["Spin–orbit coupling is left out. Where an edge is made of the levels of Bi, other than s levels, it can change that carrier's mass severalfold, and the other values change with the mass.", "Masses are in electron masses, at the polar phonons' energy from each band edge, and α is the Fröhlich coupling. The model leaves out short-range forces, which can trap a carrier whatever its α.", "The remaining notes are on the crystal's structure and ground state.", "With spin–orbit coupling a gap in r²SCAN is usually too narrow, so it needn't be nearer the real one than the gap without."], "caution": "Some of these results are doubtful; see the notes after them.", "values": {"electron_frohlich_coupling": null, "electron_polaron_binding_meV": null, "electron_polaron_mass_m_e": null, "hole_frohlich_coupling": null, "hole_polaron_binding_meV": null, "hole_polaron_mass_m_e": null, "mean_longitudinal_polar_phonon_meV": null}, "structure": {"cell": {"a": 3.675, "c": 4.746}, "sites": [["Bi", "1a", 0, 0, 0], ["Ga", "1b", 0.5, 0.5, 0.4394], ["O", "1b", 0.5, 0.5, 0.8218], ["O", "2c", 0.5, 0, 0.2947]], "relaxed_in": "r²SCAN", "starting_structure": "a calculated one from the Open Quantum Materials Database"}, "ground_state": {"method": "r²SCAN", "program": "dft", "energy_above_hull_meV_per_atom": 35, "magnetic_order": "none"}, "notes_on_the_results": {"notes": ["A vibration at Γ is imaginary, at 45i cm⁻¹, so the crystal would distort. That vibration's kinetic energy is 52% O, 30% Bi and 17% Ga.", "ε∞ is 5.33. What follows is for the undistorted crystal, and leaves out any vibration that stays imaginary with the long wave's own field. By the others, 1/ε∞ − 1/ε₀, as a mean over directions, is 0.199. The longitudinal polar modes that screen most lie between 13 and 82 meV. One mean stands for them only roughly. Of all this, only ε∞ counts as a value.", "Electrons, at Z: the conductivity mass is 0.37, and α uses ⟨√m⟩² = 0.37. Summed over the polar modes, α is 2.47, and with a mean phonon of 39 meV the length √(ħ/2mω) is 16.4 Å. The polaron is bound by 98.6 meV, and its mass is 0.60. None of these numbers for the electrons counts as a value, since the crystal would distort.", "Holes, at X: the conductivity mass is 0.73, and α uses ⟨√m⟩² = 0.85. Summed over the polar modes, α is 4.11, and with a mean phonon of 35 meV the length √(ħ/2mω) is 11.3 Å. The polaron is bound by 154 meV, and its mass is 2.2. By direction and band, the masses run from about 0.49 to 3.6 or more, so one mass stands for them only roughly. None of these numbers for the holes counts as a value, since the crystal would distort.", "The remaining notes are on the crystal's structure and ground state.", "Another structure of this formula, a measured one (COD 4002370) in space group Pcca, lies 19 meV per atom below the crystal.", "Without spin–orbit coupling, a wide gap in r²SCAN of an oxide of Bi is typically within about 10% of the measured edge of absorption."]}, "run_times": {"this_property": ["r²SCAN DFPT Γ-point phonons, permittivity and Born charges with their ground state (5 atoms, 150 k-points, further k-points of its own for the field's response): 31 s on 4 vCPUs (AMD EPYC).", "r²SCAN single point with band energies, 2 runs (5 atoms, 150 k-points): 7 s (bands at 56 k-points) and 8 s (bands at 49 k-points) on 4 vCPUs (AMD EPYC).", "Together these used 3.1 vCPU-minutes."]}}